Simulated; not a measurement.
{"formula": "Na4CuAgAs2", "space_group": "C2/m", "property": "elastic stiffness", "method": {"name": "r²SCAN, from the stresses under strains of about 1% with the atoms relaxed, at 0 K", "program": "dft", "known_error": "In our tests of r²SCAN on semiconductors and insulators without moments, the bulk modulus was typically 6% from the measured one (167 crystals), and the shear modulus 4%, mostly too high (57)."}, "notes": ["The constants are the independent ones, in Voigt's notation, with x along a and y in the plane of a and b.", "The first three moduli are a polycrystal's, as Hill's means of Reuss's and Voigt's bounds, and they give the sound speeds and the Debye temperature. The hydrostatic bulk modulus is a single crystal's, in the limit of zero pressure. The minimum conductivity is Cahill's estimate of what vibrations alone would carry in the same solid fully disordered, at high temperature, and isn't the crystal's.", "An elastically stable crystal can still have unstable vibrations."], "values": {"bulk_modulus_GPa": 33.2, "shear_modulus_GPa": 19.9, "young_modulus_GPa": 49.9, "poisson_ratio": 0.25, "elastically_stable": true, "elastic_constants_GPa": {"C11": 69.2, "C12": 8.5, "C13": 33.0, "C22": 68.7, "C23": 7.1, "C33": 67.3, "C44": 13.0, "C55": 35.1, "C66": 11.0, "C15": 0.8, "C25": -1.3, "C35": -3.2, "C46": -0.3}, "density_g_per_cm3": 3.96, "hydrostatic_bulk_modulus_GPa": 32.9, "bulk_modulus_bounds_GPa": [32.9, 33.6], "shear_modulus_bounds_GPa": [17.6, 22.3], "universal_anisotropy_index": 1.3, "bulk_over_shear_modulus": 1.67, "young_moduli_along_x_y_z_GPa": [52.5, 67.4, 51.1], "linear_compressibilities_along_x_y_z_per_TPa": [8.37, 12.6, 9.48], "longitudinal_sound_speed_km_per_s": 3.89, "transverse_sound_speed_km_per_s": 2.24, "mean_sound_speed_km_per_s": 2.49, "debye_temperature_K": 266, "minimum_lattice_thermal_conductivity_W_per_m_K": 0.6}, "structure": {"cell": {"a": 7.283, "b": 8.793, "c": 5.416, "beta": 92.4}, "sites": [["Na", "8j", 0.1441, 0.3243, 0.2491], ["Cu", "2a", 0, 0, 0], ["Ag", "2c", 0, 0, 0.5], ["As", "4i", 0.2765, 0, 0.233]], "relaxed_in": "r²SCAN", "starting_structure": "a calculated one from the Open Quantum Materials Database"}, "ground_state": {"method": "r²SCAN", "program": "dft", "energy_above_hull_meV_per_atom": 0, "magnetic_order": "none"}, "notes_on_the_results": {"notes": ["The remaining notes are on the crystal's structure and ground state.", "At its size, the gap in r²SCAN is typically 20 to 40% too narrow, by our tests, and can be under half the real one."]}, "run_times": {"this_property": ["r²SCAN relaxation in a fixed cell for the elastic constants, 9 runs (8 atoms, 288 k-points): from 9 s (2 steps) to 38 s (4 steps) on 16 vCPUs (Intel Xeon), summing to 3.1 min."]}}